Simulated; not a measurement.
{"formula": "Mg2AgBi", "space_group": "P4/mmm", "property": "optical response and colour of a metal", "method": {"name": "r²SCAN", "program": "dft", "known_error": "In our tests on 21 metals, its reflectance near 633 nm missed the measured one by 4 percentage points in the median, but by 19 to 28 in copper, TiN and AuAl₂, and in an earlier test by 38 in VN."}, "notes": ["The spectrum is that of independent particles, without local fields or spin–orbit coupling. The free electrons' damping isn't calculated, but taken as 0.1 eV. The transitions between bands are smeared by 0.1 eV, and their lifetimes, which would smooth peaks and dips, are left out.", "A reflectance is a flat surface's at normal incidence, and the colour is that of its mirror reflection in daylight. They and ε are means over polarisations. The film is free-standing and has that mean ε, and the sunlight is AM1.5G. The sphere is far smaller than the wavelength, and a value for a range is a mean over photon energy. The dip is the lowest clear local minimum from 390 to 750 nm, and its place is only rough.", "r²SCAN puts the filled d bands of Ag too high, so any transitions from them begin too low, in a true metal by some tenths of an eV.", "The lowest plasmon is taken as the first energy at which ε₁ rises through zero with an ε₂ under 2, or under 5 if that zero is sharp. The strongest peak of energy loss can lie far higher. Over 8 eV ε₁ often grazes zero, so the plasmon can be many eV wide, and another zero could have counted. Its energy hasn't been tested against measurement."], "values": {"unscreened_plasma_energy_of_free_electrons_eV": 7.4, "least_unscreened_plasma_energy_over_polarisations_eV": 6.8, "polarisation_of_plasmon_and_onset": "across c", "lowest_plasmon_eV": 11.69, "interband_onset_eV": null, "reflectance_percent": {"450 nm": 74, "550 nm": 72, "633 nm": 76, "650 nm": 77}, "permittivity_at_633_nm": {"ε1": -19, "ε2": 18}, "dip_in_reflectance": {"wavelength_nm": 540, "reflectance_percent": 72}, "interband_ε2": {"0.5 eV": 95, "0.75 eV": 86, "1 eV": 36, "1.25 eV": 19, "1.5 eV": 20, "2 eV": 16, "3 eV": 8.0, "5 eV": 2.8}, "plasmonic_quality_−ε1/ε2_at_633_nm": 1.1, "colour_CIELAB": {"L*": 89, "a*": 1, "b*": -1, "C*": 1}, "sunlight_absorbed_by_an_opaque_piece_percent": 21, "daylight_through_a_10_nm_film_percent": 21, "width_of_hyperbolic_range_eV": 0.0, "absorption_of_a_small_sphere_in_water_um2_per_um3": {"400 to 700 nm": 14, "700 to 1350 nm": 2.6}, "mean_interband_ε2_from_800_to_2500_nm": 49}, "structure": {"cell": {"a": 3.435, "c": 7.573}, "sites": [["Mg", "2g", 0, 0, 0.2031], ["Ag", "1c", 0.5, 0.5, 0], ["Bi", "1d", 0.5, 0.5, 0.5]], "relaxed_in": "r²SCAN", "starting_structure": "a calculated one from the Alexandria database"}, "ground_state": {"method": "r²SCAN", "program": "dft", "energy_above_hull_meV_per_atom": 156, "magnetic_order": "none"}, "notes_on_the_results": {"notes": ["The free electrons' plasma energy is 7.40 eV (7.7 across c and 6.8 along c). The plasmon is given for light polarised across c, where the crystal conducts best. With the transitions between bands, the lowest plasmon lies at 11.69 eV, where that polarisation's ε₁ rises through zero and ε₂, with the free electrons' part, is 0.66.", "Up to 8 eV, the mean ε₂ of the transitions between bands has a local peak of 105 at 0.6 eV. For light polarised across c, the ε₂ of the transitions between bands is already over 1 at 0.3 eV, the lowest energy that is looked at, so no onset is given. A clear window, in which it stays under 1 just above the plasmon, is looked for only where the plasmon lies under 5 eV.", "At 633 nm, depending on the polarisation, it reflects 78% across c and 74% along c, a contrast of 3 points by the unrounded values.", "The absorption of a small sphere of it in water has no strong, clear peak between 0.5 and 5 eV, but rises to 152 μm² per μm³ by 5 eV. The sphere's plasmon needs ε₁ near −3.5 and a small ε₂."]}, "run_times": {"this_property": ["r²SCAN single point with independent-particle optics (4 atoms, 648 k-points, 324-point k-mesh for the optics, 54 bands, k·p interpolation between the k-points): 31 s on 4 vCPUs (Intel Xeon)."]}}